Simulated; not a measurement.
{"formula": "TiTaTe4", "space_group": "P-3m1", "property": "Bader charges", "method": {"name": "r²SCAN+rVV10, with Bader's analysis of the density", "program": "our DFT code", "known_error": "In our tests on over 100 crystals, our DFT code's and VASP's mean charges of an element differed by 0.01 e in the median, and by about 0.3 e at most, in perchlorates, where our DFT code's match a calculation with all the electrons."}, "notes": ["Sites are numbered by element in the order of the structure's list, and are given only where an element's atoms differ by 0.05 e or more.", "A Bader charge is not an oxidation state: in a salt it's usually smaller, and in an alloy it also counts how the atoms share the space.", "Our own script averages the atoms' charges, and gives any maximum of the density on a bond between two like atoms of a non-metal or metalloid to those atoms.", "Electrons between the atoms, as in an electride, count as an atom's unless the density has a maximum there.", "The values leave out spin–orbit coupling."], "values": {"mean_charges_e": {"Ti": 1.47, "Ta": 1.32, "Te": -0.7}, "charges_of_unlike_sites_e": {"Te1": -0.76, "Te2": -0.64}, "mean_basin_volumes_Å3": {"Ti": 10.8, "Ta": 15.9, "Te": 34.3}}, "structure": {"cell": {"a": 3.736, "c": 13.568}, "sites": [["Ti", "1a", 0, 0, 0], ["Ta", "1b", 0, 0, 0.5], ["Te", "2d", "1/3", "2/3", 0.1267], ["Te", "2d", "1/3", "2/3", 0.6313]], "relaxed_in": "r²SCAN+rVV10", "starting_structure": "a calculated one from the Materials Project"}, "ground_state": {"method": "r²SCAN+rVV10", "program": "our DFT code", "energy_above_hull_meV_per_atom": 19, "magnetic_order": "none"}, "run_times": {"this_property": ["Our DFT code, r²SCAN+rVV10 single point with Bader charges (6 atoms, 676 k-points): 33 s on 4 vCPUs (Intel Xeon)."]}}